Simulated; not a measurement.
{"formula": "K5CuAs2", "space_group": "R-3m", "property": "relaxed structure and formation energy", "method": {"name": "r²SCAN+rVV10", "program": "dft"}, "notes": ["A learned potential took the relaxation's first steps, and DFT finished it. No distortion of lower symmetry was looked for, except any that an order of spins or orbitals brings, so the crystal may be unstable against one.", "The hull is built from a list of measured and predicted phases of these elements, in the same method. Most of those were relaxed by a learned potential and then loosely by DFT, which in a few left the potential's cell as it was.", "In our tests the cohesive energies of 22 transition metals missed by 0.4 eV per atom on average, and a compound carries its elements' errors in proportion.", "A label such as K1 counts that element's sites, in the structure's order.", "The formation energy is relative to bcc K, fcc Cu and grey As.", "The gap in r²SCAN+rVV10 is typically 20 to 30% too narrow, by our tests."], "structure": {"cell": {"a": 5.641, "c": 26.209}, "sites": [["K", "3a", 0, 0, 0], ["K", "6c", 0, 0, 0.1359], ["K", "6c", 0, 0, 0.2831], ["Cu", "3b", 0, 0, 0.5], ["As", "6c", 0, 0, 0.4122]], "relaxed_in": "r²SCAN+rVV10", "before_relaxation": {"source": "a calculated one from the Alexandria database", "space_group": "R-3m", "cell": {"a": 5.759, "c": 26.826}, "sites": [["K", "3a", 0, 0, 0], ["K", "6c", 0, 0, 0.1344], ["K", "6c", 0, 0, 0.2824], ["Cu", "3b", 0, 0, 0.5], ["As", "6c", 0, 0, 0.4126]]}}, "values": {"formation_energy_eV_per_atom": -0.461, "energy_above_hull_meV_per_atom": 0, "cohesive_energy_eV_per_atom": 2.32, "band_gap_eV": 1.19, "gap_is_direct": false, "least_direct_gap_eV": 1.34, "density_g_per_cm3": 2.82, "volume_Å3_per_atom": 30.09, "magnetic_order": "none", "dimensions_of_bonding": 3, "is_polar": false, "nearest_neighbours_Å": {"Cu–As": 2.3, "K–As": 3.34, "K–Cu": 3.35, "K–K": 3.51}, "neighbours": {"K1": "8 K (6 at 3.51 and 2 at 3.56 Å) and 6 As at 3.86 Å", "K2": "3 Cu at 3.35 Å, 8 K at 3.56 to 3.96 Å and 3 As at 3.58 Å", "K3": "4 As (3 at 3.34 and 1 at 3.38 Å) and 7 K (3 at 3.51, 1 at 3.86 and 3 at 3.96 Å) [KAs₄ tetrahedron, angles 103 to 115°]", "Cu": "2 As at 2.30 Å (180° apart) and 6 K at 3.35 Å", "As": "1 Cu at 2.30 Å and 10 K at 3.34 to 3.86 Å"}, "lowest_mixture_of_other_formulas": [{"formula": "K3As", "space_group": "P6_3/mmc", "share_of_atoms": 0.5, "formation_energy_eV_per_atom": -0.468, "structure_is_from": "the Materials Project"}, {"formula": "K2CuAs", "space_group": "Cmcm", "share_of_atoms": 0.5, "formation_energy_eV_per_atom": -0.445, "structure_is_from": "the Materials Project"}], "energy_above_that_mixture_meV_per_atom": -4}, "measured": ["Measured on K5CuAs2 (P63/mmc): volume 29.38 Å³/atom (diffraction)."], "notes_on_the_results": {"notes": ["Another structure of this formula, one from the Materials Project in space group P6_3/mmc, lies 2 meV per atom above the crystal, which counts as a tie, and its volume is about 10% larger.", "The relaxed crystal is itself among the listed phases, one built by analogy with a form of K₅CuSb₂.", "No moments survive from a start with parallel spins.", "The band gap is indirect, from the zone-boundary point k = (0, 0, 1.5) to Γ. The least direct gap lies at Γ. Here k is in the reciprocal axes of the conventional cell."], "on_the_method": {"known_error": "On compounds with a large volume per atom in our tests, it missed measured formation enthalpies by 0.06 eV per atom and volumes by 1.7% on average. Its competing phases and elements may have used any of our builds. Put on one zero, their energies agreed within 0.13 meV per atom in nine of ten, but about one magnetic run in fifty ended in another state."}}, "run_times": {"relaxation_and_ground_state": ["The learned potential PET-MAD, first guess at the structure, which DFT may not use (8 atoms): 11 s on 4 vCPUs (AMD EPYC).", "r²SCAN+rVV10 single point, 2 runs (8 atoms): 11 s (196 k-points) and 14 s (49 k-points, spin-polarised) on 4 vCPUs (Intel Xeon).", "r²SCAN+rVV10 relaxation (8 atoms, 49 k-points, 5 steps): 16 s on 4 vCPUs (Intel Xeon).", "r²SCAN+rVV10 single point with band energies, 2 runs (8 atoms, 49 k-points): 8 s (bands at 6 k-points) and 12 s (bands at 35 k-points) on 4 vCPUs (Intel Xeon).", "Together these used 4.8 vCPU-minutes."]}}